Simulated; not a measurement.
{"material": "amorphous SiO₂/largely crystalline HfO₂ with an oxide layer of 75% Sr and 25% Y", "family": "dipole layers between amorphous silica and largely crystalline hafnia", "design": {"dopant": "Y", "codopant": "Sr", "share": 75}, "added_cations_1e14_per_cm2": {"Sr": 5.44, "Y": 1.81}, "method": "Learned potentials made this structure. NEP89 quenched the two films, and PET-MAD relaxed them, and then, with every mass set to 25 u, melted the middle of the stack at 5000 K, held it at 3200 K for 4.5 ps, cooled it to 1400 K in 9 ps and then to 100 K, and relaxed it. r²SCAN at 500 eV (PAW, Γ point, dipole correction) then relaxed it for up to 12 steps, towards 0.12 eV/Å. Atoms tagged 0 stayed where the potentials put them, and those tagged 2 moved as one body. The undoped stacks' and crystalline oxides' values were calculated beforehand in the DFT code, with the same PAW files. A threshold shift is the vacuum step of a blank, which is the same stack with a layer of HfO₂, less this stack's.", "check_against_measurements": "This method missed its check: for six elements, differences between mean shifts were 0.32 V off, where 0.25 was allowed and predicting no change gives 0.44. That supports a large change's direction, and not its size. The other quantities are unchecked. Measured with Sr alone, in other stacks: the most negative of five caps of unknown dose (Kirsch et al., Applied Physics Letters, 2008), whose shifts were 0.25 to 0.6 V in size (Sivasubramani et al., VLSI Symposium 2007). Measured with Y alone, in other stacks: −0.14 V for 0.1 nm of its oxide, and −0.22 V for 0.7 nm (Zheng et al., IEEE Transactions on Electron Devices, 2022).", "limits": "There is no silicon channel, gate metal or fixed charge, and the layer was put at the interface by hand. The potentials have no explicit long-range electrostatics. PET-MAD's energies favour large dipoles more than r²SCAN's do, so it probably exaggerates differences between layers. The slab's free faces can set its gap. The melt's height is fixed by an assumed volume for each oxide, which the added thickness mostly repeats.", "note": "This is one small glass. Its step scatters from glass to glass by 0.6 to 1.2 V, depending on the layer, so only the mean of many is a prediction. A state's shares are as the DFT code divides it among the atoms, and another division would give other shares.", "zero_of_the_shifts": "The blank only adds HfO₂ to HfO₂, which should shift nothing, yet its vacuum step lies 0.26 ± 0.05 V from that of the stack with no layer, for an unknown cause. So the zero of these shifts is unsure by about that much, and those from the blank were mostly more negative than the measured ones.", "threshold_shift_of_all_cells_V": {"mean": -1.021, "standard_error": 0.069, "cells": 126, "mean_from_the_stack_with_no_layer": -0.76}, "r2SCAN": {"vacuum_step_hafnia_less_silica_eV": -1.076, "slab_gap_eV": 4.245, "highest_filled_state_shares": {"Si": 0.0, "O": 0.95, "Hf": 0.05, "Sr": 0.0, "Y": 0.0}, "lowest_empty_state_shares": {"Si": 0.0, "O": 0.4, "Hf": 0.6, "Sr": 0.0, "Y": 0.0}, "threshold_shift_V": -0.777, "largest_force_left_eV_per_angstrom": 0.387, "dopants": {"Sr": {"effective_coordination_number": 5.7, "oxygen_bond_angstrom": 2.564, "share_of_its_oxygens_on_Si": 0.54, "share_of_its_oxygens_on_Hf": 0.58}, "Y": {"effective_coordination_number": 4.94, "oxygen_bond_angstrom": 2.217, "share_of_its_oxygens_on_Si": 0.6, "share_of_its_oxygens_on_Hf": 0.3}}, "Si_O_Si_bridges": 40, "oxygens_on_one_Si": 15, "O_O_bonds": 0}, "structure_from_the_learned_potentials": {"cell_angstrom": [10.5, 10.5, 29.0], "elements": "Si Si Si O O O O O Si O O O O O O O O O Si O Si O O O Si O O O O O Si O Si O O Si Si O Si Si Si O O O Si O O O Si O O Si O Si Si O O O O O O O O Si O O O Si Si O Si Si Hf O O Hf Hf O Hf O O O O O O Hf O Hf O Hf Hf O O Hf Hf O O O O Hf O O Hf O O O O Hf Hf Hf O Hf O O O O O Hf O O O O O Hf O Hf Hf O Hf O O O Hf O Hf O O O O O Hf O O O O Sr O Sr O O Sr Sr O O O O O Y Sr Y Sr", "tags": "10100011001001011011010010101011010110001111011001101101000110010101100012212221222112122222121212221112112111221111212111212122111122222121112111111111111111111", "positions_angstrom": [[6.272, 7.935, 11.365], [5.356, 6.507, 5.903], [5.485, 1.724, 9.192], [4.18, 5.397, 5.742], [1.628, 4.806, 5.671], [1.114, 8.47, 7.837], [4.753, 2.637, 10.29], [6.583, 4.501, 10.466], [8.049, 5.33, 6.115], [6.78, 2.412, 8.568], [6.923, 9.434, 11.783], [6.089, 2.103, 6.051], [2.906, 4.525, 7.967], [9.987, 6.868, 19.96], [0.042, 10.028, 6.039], [5.224, 3.813, 12.568], [10.258, 3.336, 13.708], [6.75, 5.894, 5.31], [2.993, 5.532, 9.222], [5.517, 7.514, 12.743], [1.043, 8.726, 6.245], [5.439, 8.004, 9.925], [2.514, 9.02, 5.686], [9.442, 9.755, 8.371], [0.623, 1.068, 9.609], [4.476, 9.098, 7.59], [0.174, 5.567, 12.262], [7.927, 3.803, 6.624], [9.415, 6.73, 17.386], [8.487, 1.21, 6.82], [7.867, 5.322, 10.912], [2.049, 3.814, 12.505], [0.017, 8.71, 8.995], [8.305, 4.71, 12.363], [3.513, 2.834, 6.03], [8.619, 9.861, 16.213], [6.023, 2.735, 13.561], [0.571, 7.324, 5.585], [4.574, 1.642, 6.403], [4.758, 7.742, 8.424], [1.404, 2.803, 13.625], [2.602, 6.443, 12.216], [2.087, 1.345, 10.165], [6.066, 0.453, 9.98], [0.358, 5.767, 6.024], [7.097, 3.534, 14.488], [0.723, 9.696, 10.123], [5.62, 6.753, 7.486], [9.351, 6.058, 8.55], [9.395, 5.691, 14.572], [8.934, 5.056, 9.737], [4.083, 9.208, 6.009], [7.512, 6.892, 11.148], [9.664, 4.811, 13.239], [9.804, 0.37, 7.243], [9.758, 7.379, 9.41], [4.896, 7.964, 5.284], [0.142, 5.61, 7.645], [4.504, 1.344, 8.007], [6.716, 1.531, 12.494], [4.162, 5.163, 10.312], [0.369, 1.413, 7.947], [4.37, 0.25, 5.585], [5.129, 4.047, 10.957], [9.456, 5.36, 5.289], [9.895, 1.541, 10.478], [3.315, 7.041, 8.59], [1.683, 5.251, 11.754], [6.027, 0.305, 11.57], [8.207, 6.273, 7.436], [3.06, 4.377, 6.343], [7.349, 2.369, 7.032], [8.091, 3.065, 19.697], [9.821, 5.188, 23.66], [6.325, 7.995, 23.715], [8.067, 6.283, 18.874], [1.075, 9.146, 23.284], [9.823, 10.438, 23.661], [8.072, 3.895, 23.289], [1.409, 6.586, 17.96], [1.073, 7.676, 21.893], [1.072, 5.151, 21.702], [2.822, 5.188, 23.655], [4.411, 8.425, 16.209], [8.326, 0.319, 17.529], [2.823, 1.312, 22.185], [9.516, 1.638, 19.924], [8.075, 9.145, 23.288], [6.32, 2.745, 23.716], [6.322, 1.309, 22.19], [1.072, 3.896, 23.283], [8.071, 2.424, 21.902], [1.525, 3.42, 19.091], [2.824, 6.562, 22.185], [7.89, 10.278, 19.423], [4.581, 10.401, 21.703], [3.819, 1.805, 17.438], [2.824, 7.998, 23.711], [4.578, 5.152, 21.704], [4.573, 3.896, 23.286], [1.628, 9.492, 18.336], [2.756, 5.975, 20.142], [0.938, 5.215, 19.544], [8.074, 7.675, 21.899], [5.124, 3.348, 19.282], [1.877, 7.012, 15.436], [8.072, 5.148, 21.705], [0.957, 0.645, 19.271], [0.222, 6.082, 16.099], [0.078, 8.22, 18.442], [4.576, 7.676, 21.897], [9.821, 1.31, 22.188], [10.005, 9.028, 16.573], [7.559, 3.094, 17.869], [0.512, 4.277, 16.656], [7.664, 8.319, 18.945], [8.072, 10.399, 21.706], [4.661, 1.344, 19.183], [6.322, 5.186, 23.662], [4.491, 5.874, 15.332], [6.663, 1.389, 20.072], [0.866, 1.441, 17.421], [1.071, 10.401, 21.701], [5.93, 8.298, 17.58], [9.826, 7.997, 23.711], [3.393, 6.602, 16.832], [4.577, 9.146, 23.286], [1.071, 2.425, 21.894], [2.143, 3.046, 17.187], [2.06, 2.804, 15.094], [5.731, 10.098, 18.558], [9.324, 4.574, 19.32], [6.324, 6.559, 22.189], [4.574, 2.426, 21.896], [9.822, 6.56, 22.187], [6.324, 10.436, 23.664], [2.824, 10.438, 23.654], [5.081, 1.954, 14.582], [2.821, 2.748, 23.709], [6.822, 6.351, 17.287], [4.55, 5.25, 19.548], [2.836, 1.104, 20.014], [9.823, 2.747, 23.713], [9.892, 9.728, 19.561], [4.528, 7.071, 18.447], [6.867, 6.151, 14.685], [1.23, 1.267, 13.151], [1.618, 10.128, 15.757], [6.393, 5.987, 20.036], [7.242, 8.966, 15.974], [9.216, 1.071, 12.586], [5.216, 10.109, 14.543], [4.563, 0.094, 12.131], [2.836, 9.368, 13.766], [3.486, 4.703, 17.614], [1.656, 5.281, 10.117], [8.985, 0.34, 14.978], [2.434, 10.484, 11.82], [9.19, 2.518, 16.231], [3.522, 7.322, 13.806], [5.493, 3.526, 16.553]]}, "structure_after_r2SCAN": {"cell_angstrom": [10.5, 10.5, 29.0], "elements": "Si Si Si O O O O O Si O O O O O O O O O Si O Si O O O Si O O O O O Si O Si O O Si Si O Si Si Si O O O Si O O O Si O O Si O Si Si O O O O O O O O Si O O O Si Si O Si Si Hf O O Hf Hf O Hf O O O O O O Hf O Hf O Hf Hf O O Hf Hf O O O O Hf O O Hf O O O O Hf Hf Hf O Hf O O O O O Hf O O O O O Hf O Hf Hf O Hf O O O Hf O Hf O O O O O Hf O O O O Sr O Sr O O Sr Sr O O O O O Y Sr Y Sr", "tags": "10100011001001011011010010101011010110001111011001101101000110010101100012212221222112122222121212221112112111221111212111212122111122222121112111111111111111111", "positions_angstrom": [[6.191, 7.859, 11.342], [5.356, 6.507, 5.903], [5.48, 1.719, 9.196], [4.18, 5.397, 5.742], [1.628, 4.806, 5.671], [1.114, 8.47, 7.837], [4.722, 2.674, 10.23], [6.316, 4.75, 10.125], [8.049, 5.33, 6.115], [6.78, 2.412, 8.568], [6.806, 9.361, 11.776], [6.089, 2.103, 6.051], [2.906, 4.525, 7.967], [9.384, 6.571, 19.602], [0.042, 10.028, 6.039], [5.25, 3.922, 12.426], [9.898, 3.122, 13.437], [6.75, 5.894, 5.31], [2.868, 5.559, 9.2], [5.303, 7.348, 12.583], [1.043, 8.726, 6.245], [5.431, 7.995, 9.889], [2.514, 9.02, 5.686], [9.442, 9.755, 8.371], [0.579, 1.416, 9.566], [4.476, 9.098, 7.59], [-0.209, 5.347, 11.978], [7.927, 3.803, 6.624], [8.843, 6.382, 17.042], [8.487, 1.21, 6.82], [7.685, 5.289, 10.723], [1.695, 3.645, 12.219], [0.017, 8.71, 8.995], [7.945, 4.42, 12.067], [3.513, 2.834, 6.03], [8.065, 9.583, 15.831], [5.896, 2.72, 13.387], [0.571, 7.324, 5.585], [4.574, 1.642, 6.403], [4.758, 7.742, 8.424], [1.019, 2.618, 13.304], [2.172, 6.342, 12.198], [2.039, 1.389, 10.108], [5.971, 0.428, 10.008], [0.358, 5.767, 6.024], [6.934, 3.442, 14.392], [0.625, 9.465, 10.3], [5.62, 6.753, 7.486], [9.351, 6.058, 8.55], [8.99, 5.524, 14.219], [8.842, 5.009, 9.645], [4.083, 9.208, 6.009], [7.471, 6.848, 11.163], [9.29, 4.566, 12.951], [9.804, 0.37, 7.243], [9.713, 7.382, 9.376], [4.896, 7.964, 5.284], [0.142, 5.61, 7.645], [4.504, 1.344, 8.007], [6.575, 1.48, 12.413], [3.884, 5.157, 10.401], [0.369, 1.413, 7.947], [4.37, 0.25, 5.585], [5.018, 4.124, 10.838], [9.456, 5.36, 5.289], [9.792, 1.728, 10.382], [3.315, 7.041, 8.59], [1.352, 5.143, 11.594], [5.852, 0.214, 11.599], [8.207, 6.273, 7.436], [3.06, 4.377, 6.343], [7.349, 2.369, 7.032], [7.489, 2.812, 19.388], [9.209, 4.83, 23.271], [5.712, 7.637, 23.326], [7.509, 5.994, 18.541], [0.462, 8.788, 22.895], [9.211, 10.08, 23.272], [7.459, 3.537, 22.9], [0.836, 6.335, 17.642], [0.461, 7.318, 21.505], [0.459, 4.794, 21.313], [2.209, 4.83, 23.266], [3.843, 8.189, 15.927], [7.764, 0.072, 17.118], [2.211, 0.954, 21.796], [8.899, 1.362, 19.531], [7.462, 8.787, 22.9], [5.707, 2.387, 23.327], [5.71, 0.951, 21.802], [0.46, 3.538, 22.895], [7.458, 2.066, 21.513], [0.93, 3.063, 18.72], [2.211, 6.204, 21.797], [7.316, 10.035, 19.012], [3.969, 10.043, 21.314], [3.348, 1.505, 16.979], [2.211, 7.64, 23.322], [3.966, 4.794, 21.315], [3.961, 3.538, 22.897], [1.016, 9.236, 17.961], [2.149, 5.653, 19.765], [0.343, 4.873, 19.142], [7.461, 7.317, 21.511], [4.524, 3.06, 18.908], [1.352, 6.903, 15.161], [7.46, 4.791, 21.316], [0.37, 0.421, 18.857], [-0.264, 5.868, 15.789], [-0.52, 7.95, 18.125], [3.963, 7.318, 21.508], [9.208, 0.952, 21.799], [9.377, 8.665, 16.247], [6.991, 2.861, 17.561], [0.037, 4.043, 16.306], [7.108, 8.042, 18.594], [7.46, 10.042, 21.317], [4.09, 1.064, 18.773], [5.71, 4.828, 23.274], [3.999, 5.683, 15.09], [6.058, 1.098, 19.687], [0.345, 1.166, 16.98], [0.459, 10.043, 21.313], [5.384, 8.0, 17.238], [9.214, 7.64, 23.323], [2.816, 6.384, 16.541], [3.964, 8.788, 22.897], [0.458, 2.067, 21.506], [1.644, 2.773, 16.798], [1.713, 2.648, 14.755], [5.187, 9.845, 18.119], [8.777, 4.269, 18.986], [5.712, 6.202, 21.8], [3.961, 2.068, 21.507], [9.21, 6.203, 21.798], [5.711, 10.078, 23.276], [2.212, 10.08, 23.265], [4.782, 2.063, 14.303], [2.208, 2.39, 23.321], [6.263, 6.068, 16.948], [3.945, 4.955, 19.196], [2.262, 0.805, 19.597], [9.211, 2.39, 23.324], [9.302, 9.49, 19.178], [3.982, 6.804, 18.142], [6.533, 6.043, 14.424], [0.874, 1.065, 12.872], [0.922, 9.755, 15.4], [5.815, 5.646, 19.66], [6.672, 8.716, 15.606], [9.012, 0.518, 12.192], [4.475, 10.313, 14.742], [4.396, -0.043, 12.133], [2.482, 9.293, 13.605], [2.893, 4.45, 17.291], [1.452, 5.308, 9.962], [8.577, 0.022, 14.611], [2.234, 10.32, 11.673], [8.655, 2.279, 15.899], [3.277, 7.267, 13.64], [5.019, 3.511, 16.26]]}, "run_times": ["melt and quench of 2 cells with the learned potential PET-MAD, 64 runs (161 atoms): 2,506 to 7,075 s each on 4 vCPUs (AMD EPYC, Intel Xeon).", "r²SCAN relaxation, 128 runs (161 atoms): 135 to 1,122 s each on 16 vCPUs (AMD EPYC, Intel Xeon).", "HSE06 single point, 4 runs (161 atoms): 545 to 1,214 s each on 16 vCPUs (AMD EPYC, Intel Xeon)."]}